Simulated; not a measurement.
{"material": "amorphous Zn₃₆Sn₃₀Ga₂₉In₅ oxide", "family": "amorphous oxide semiconductors", "design": {"base": "Zn", "second": "Sn", "second_percent": 30, "third": "In", "third_percent": 5, "fourth": "Ga", "fourth_percent": 29}, "nominal_atomic_percent": {"Ga": 11.74, "In": 2.02, "O": 59.51, "Sn": 12.15, "Zn": 14.57}, "method": "The learned potential PET-MAD-S 1.6 cooled 6 melts of about 102 atoms (starting temperature 3400 to 3900 K) at 75 to 85 K/ps, with its pressure corrected to DFT's, to 45% of their starting temperature, and then to 300 K in a few ps. r²SCAN+rVV10 then relaxed each glass's atoms and volume at 0 K. Springs kept the hot anions from pairing. So fast a quench leaves more disorder than a real glass has, and the composition may really crystallise or unmix. VASP then calculated the cells in r²SCAN+rVV10 at one k-point, without spin. A cell counts as relaxed if no force is over 0.15 eV/Å. A learned potential proposes how the ions follow a strain or a field, and directions in which it slides are pinned. That can leave one cell's modulus a fifth too high. The moduli are Voigt's averages, an upper bound. Neighbours are counted within 1.32 times the cation's usual distance to its three nearest anions, and their means are over the cations. The mean bond length averages each kind of bond's median. The formation energy is from the elements' crystals and molecules, whose runs had their own cutoff and k-meshes, with no correction. The electrons' responses are plain r²SCAN's. ε∞ is from our DFT code, by perturbation theory on a 3×3×3 mesh, with the cells as VASP had relaxed them. The ions' part of κ is VASP's, with Born charges from a finite field at one k-point. The spectrum is VASP's, of independent electrons on a 3×3×3 mesh, with the empty bands raised by HSE06's shift. Tauc's line is fitted where α is 30,000 to 200,000 per cm, and no gap is given where it ends well below the cells' lowest transitions. The index is at 633 nm, from our DFT code's ε∞, with that spectrum's dispersion.", "check_against_measurements": {"summary": "Against measurements on dense films and bulk glasses of oxides and oxynitrides, this method's mean error, and its root-mean-square error in a change, were: density 1% low and 5% (45 cases); Young's modulus 18% low and 21% (29 cases); index 1% high and 3% (34 cases); dielectric constant κ 3% low and 37% (76 cases); Tauc gap 13% low and 23% (31 cases, and 1 with no value). Over amorphous materials of all sorts, they were 1% high and 2% for 50 bond lengths, and 1% high and 13% for 53 coordination numbers. No formation energy or thermal conductivity was compared. Those cases had ε∞ from VASP's finite field at one k-point, so the index and κ with our DFT code's ε∞ haven't been compared with measurements.", "properties": {"density": {"bar": "met", "least_change_taken_as_resolved": "12%"}, "Young's modulus": {"bar": "missed, with an error in a change of 21% (23% among films), against a bar of 11% and 64% for predicting no change", "least_change_taken_as_resolved": "26%"}, "refractive index": {"bar": "missed, with an error in a change of 4.1% among films, against a bar of 3.5% and 19% for predicting no change", "least_change_taken_as_resolved": "7%"}, "dielectric constant κ": {"bar": "missed, with an error in a change of 37% (45% among films), against a bar of 15% and 90% for predicting no change", "least_change_taken_as_resolved": "57%"}, "mean bond length": {"bar": "missed, with an error in a change of 2.7% among films, against a bar of 2% and 22% for predicting no change", "least_change_taken_as_resolved": "4%"}, "mean coordination number": {"bar": "missed, with an error in a change of 13% (15% among films), against a bar of 10% and 69% for predicting no change", "least_change_taken_as_resolved": "17%"}}}, "density_g_per_cm3": {"mean": 5.993, "standard_error": 0.036, "cells": 6}, "youngs_modulus_gpa": {"mean": 115.605, "standard_error": 3.083, "cells": 6}, "refractive_index": {"mean": 2.069, "standard_error": 0.004, "cells": 4}, "static_dielectric_constant": {"mean": 13.421, "standard_error": 0.432, "cells": 4}, "mean_coordination": {"mean": 4.96, "standard_error": 0.043, "cells": 6}, "mean_bond_length_angstrom": {"mean": 2.003, "standard_error": 0.004, "cells": 6}, "formation_energy_ev_per_atom": {"mean": -1.775, "standard_error": 0.005, "cells": 6}, "reuss_lower_bound_on_youngs_modulus_gpa": 108.188, "neighbours": {"Ga": {"O": {"number": 4.639, "median_distance_angstrom": 1.901}}, "In": {"O": {"number": 5.833, "median_distance_angstrom": 2.163}}, "O": {"Ga": {"number": 0.92, "median_distance_angstrom": 1.901}, "In": {"number": 0.193, "median_distance_angstrom": 2.163}, "Sn": {"number": 1.179, "median_distance_angstrom": 2.06}, "Zn": {"number": 1.083, "median_distance_angstrom": 1.998}}, "Sn": {"O": {"number": 5.784, "median_distance_angstrom": 2.06}}, "Zn": {"O": {"number": 4.416, "median_distance_angstrom": 1.998}}}, "notes_on_the_results": {"remarks": ["HSE06's highest filled and lowest empty levels at Γ, which may be a defect's, lie 2.11, 2.33, 2.35, 2.59 eV apart in the cells. It puts the six levels on each side of the gap 1.21 eV further apart, on average, than r²SCAN does.", "No Tauc gap is given, since the fitted line ends below the cells' lowest transitions.", "The cells' own indices are 2.074, 2.059, 2.078, 2.065, and those cells' mean density is 5.953 g/cm³."]}, "run_times": ["r²SCAN response to a field in our DFT code, 4 runs (99 to 104 atoms): 28 to 36 s each on one H100."]}